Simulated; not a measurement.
{"formula": "CuNiCr2O8", "space_group": "C2/m", "property": "lattice thermal conductivity", "of": {"temperature_K": 300}, "method": {"name": "harmonic phonons by finite displacements in r²SCAN+U", "program": "Our DFT code for the forces and phonopy 4.13 for the interpolation, with our own scripts for the force constants and sums", "known_error": "In our tests of r²SCAN, 11 of 136 crystals with a measured structure had an imaginary mode, and in 7 crystals whose lowest mode was at 20i to 73i cm⁻¹, VASP's lay within 9 cm⁻¹ of it."}, "notes": ["Wavevectors q are in the reciprocal axes of the conventional cell.", "The remaining notes are on the crystal's structure and ground state.", "r²SCAN binds monovalent Cu in oxides too weakly against divalent Cu and the metal, by about 0.1 eV for each Cu atom in our test against measurement. So it makes Cu₂O unstable against CuO and Cu, though the real one is stable.", "r²SCAN+U can choose the wrong magnetic order, or give one to a crystal that really has none."], "caution": "Some of these results are doubtful; see the notes after them.", "structure": {"cell": {"a": 8.11, "b": 5.484, "c": 6.305, "beta": 92.02}, "sites": [["Cu", "2a", 0, 0, 0], ["Ni", "2c", 0, 0, 0.5], ["Cr", "4i", 0.3539, 0, 0.2566], ["O", "4i", 0.2321, 0, 0.0447], ["O", "4i", 0.2439, 0, 0.4636], ["O", "8j", 0.0282, 0.2486, 0.7424]], "relaxed_in": "r²SCAN+U (U = 2.4 eV on Ni and 1 eV on Cr)", "starting_structure": "a calculated one, made by putting other elements into a structure from the Materials Project or the Crystallography Open Database and relaxing it with the learned potential PET-OMat"}, "values": {"conductivity_W_per_m_K": null}, "ground_state": {"method": "r²SCAN+U", "program": "our DFT code", "energy_above_hull_meV_per_atom": 2, "magnetic_order": "antiferromagnetic", "kind_of_order_is_decided_in_this_method": false}, "notes_on_the_results": {"notes": ["No conductivity was calculated, since the Boltzmann equation needs every phonon to be real.", "There are imaginary modes at 4 of the 6 wavevectors that were calculated. The lowest calculated mode is 116i cm⁻¹ at the zone-boundary point q = (1, 0, 0). It has 79% of its kinetic energy on O and 21% on Cr. O moves furthest. So the crystal would distort at 0 K, unless zero-point motion prevents it. Heat can make such a structure stable, which harmonic phonons can't show.", "The remaining notes are on the crystal's structure and ground state.", "The magnetic order is undecided, since the lowest states are too close to rank with confidence.", "The gap depends on the order: in r²SCAN+U and on the same k-points, another state, with a net moment of 1.0 μB per formula unit, has a gap that is 0.10 eV narrower.", "The crystal has moments on Cu, which has no U, and in our tests on such compounds the gap in r²SCAN+U was typically a third of HSE06's."]}, "run_times": {"this_property": ["Our DFT code, r²SCAN+U single point, 101 runs (spin-polarised): from 36 s to 2.6 min (both of those: 24 atoms, 192 k-points) on 16 vCPUs (AMD EPYC), summing to 3.1 h.", "Our DFT code, PBEsol+U single point, 4 runs (24 atoms, spin-polarised): from 11 s (24 k-points, light settings) to 18 s (36 k-points) on 4 vCPUs (AMD EPYC), summing to 55 s.", "Our DFT code, PBEsol+U single point (24 atoms, 144 k-points, spin-polarised): 15 s on 16 vCPUs (AMD EPYC).", "Our DFT code, PBEsol+U search for the lowest filling of the orbitals, 2 runs (24 atoms, 12 k-points, spin-polarised, light settings): 11 to 59 s each on 4 vCPUs (AMD EPYC).", "Our DFT code, PBEsol+U relaxation (24 atoms, 36 k-points, spin-polarised, 6 steps): 14 s on 16 vCPUs (AMD EPYC).", "Our DFT code, PBEsol+U single point with band energies, 3 runs (24 atoms, 144 k-points, spin-polarised): from 18 s (bands at 20 k-points) to 24 s (bands at 97 k-points) on 16 vCPUs (AMD EPYC), summing to 61 s.", "Our DFT code, PBEsol+U DFPT permittivity and Born charges with their ground state (24 atoms, 72 k-points, further k-points of its own for the field's response, spin-polarised): 61 s on 16 vCPUs (AMD EPYC).", "phonopy, phonon spectrum and thermal properties from given force constants (12 atoms): 4 s on 4 vCPUs (AMD EPYC).", "phonopy, phonon density of states from given force constants (12 atoms): 3 s on 4 vCPUs (AMD EPYC).", "Together these used 50 vCPU-hours."]}}